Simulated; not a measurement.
{"formula": "Ca2PdO4", "space_group": "Pbam", "property": "point defect", "of": {"defect": "Li on Ca's site"}, "method": {"name": "HSE06 supercell at one k-point, with the atoms held where r²SCAN left them after a search in PBEsol, and corrected for its size", "program": "VASP 6.6.1, with our DFT code for the band gap and the permittivities, and pydefect 0.10.1 for the correction", "known_error": "Only two deep acceptors' levels were checked, which were 0.06 and 0.13 eV deeper than measured; it binds localised holes less deeply than our study in r²SCAN, by up to 2 eV in the widest gaps."}, "notes": ["Charges from +1 to −1 were calculated, in a supercell of 84 atoms whose images lie 11.0 Å apart. There, at one mean-value k-point, away from Γ, VASP relaxed ten defect structures with PBEsol, and then, with r²SCAN, the best at each charge that the defect held. A relaxation stops, often at its first step in the second functional, once it is predicted to gain under 4 meV more in the first or 8 meV in the second, and that gain is counted. One that runs out of steps may have up to 50 meV left. The size correction (after Kumagai and Oba) uses a static permittivity of 11.3 to 13.7 by axis.", "Only the nearest neighbours are listed, so longer bonds may be left out.", "In such a compound of Pd, HSE06's gap may be too wide as well as too narrow, and the levels' depths err with it."], "caution": "Some of these results are doubtful; see the notes after them.", "structure": {"cell": {"a": 5.756, "b": 9.422, "c": 3.204}, "sites": [["Ca", "4g", 0.0825, 0.3151, 0], ["Pd", "2b", 0, 0, 0.5], ["O", "4g", 0.213, 0.0488, 0], ["O", "4h", 0.1334, 0.8029, 0.5]], "relaxed_in": "r²SCAN", "starting_structure": "a calculated one from the Open Quantum Materials Database"}, "values": {"host_band_gap_eV": 2.44, "stable_charges": [0, -1], "further_charges_may_be_stable": true, "transition_levels": [{"charges": "0/-1", "above_valence_band_eV": 0.43, "below_conduction_band_eV": 2.01}]}, "ground_state": {"method": "r²SCAN", "program": "our DFT code", "energy_above_hull_meV_per_atom": 0, "magnetic_order": "none"}, "notes_on_the_results": {"notes": ["VASP then ran HSE06 on three of the defect's structures and on the perfect cell, with the atoms held. Those are the states that were stable in r²SCAN or might become so, and the hybrid hasn't tested any other charge. The valence-band top is the perfect cell's highest level, moved by r²SCAN's step from its k-point to the true top, and the gap of 2.4 eV is HSE06's by our DFT code.", "As the Fermi level rises through the gap, the defect's charge goes from 0 to −1. (0/−1) lies 0.43 eV above the valence-band top and 2.01 eV below the conduction-band bottom. No positive state was found to be stable in the gap (but no starting structure put a second hole into the first one's distortion).", "Counting from the valence-band top, the study from r²SCAN's energies, in the same gap, has (0/−1) at 0.47 eV. That study's energy at a charge of 0 isn't plain r²SCAN's, whose self-interaction tends to spread a carrier. The trapped hole's energy is taken from its orbital, as calculated in the same structure without that carrier.", "At a charge of −1, it has 5 O at 2.12 to 2.22 Å, where Ca had 7 O at 2.29 to 2.62 Å (of which 2 O are now 2.99 Å away), and lies 0.6 Å off the site. At a charge of 0, with one unpaired electron and 72% of the atoms' spin on one O and one Pd, it has 5 O at 2.00 to 2.43 Å, where Ca had 7 O at 2.29 to 2.62 Å (of which 2 O are now 2.95 to 3.11 Å away), and lies 0.6 Å off the site.", "At a charge of +1, HSE06 leaves a force of 1.5 eV/Å, net of any in the perfect cell, on an atom of a localised state that misses being stable by 0.08 eV, so that state might gain up to some tenths of an eV by relaxing. With self-interaction taken out, the study in r²SCAN traps a hole 0.47 eV from the valence-band top, at a charge of 0. Methods can differ by half an eV or more on such a carrier, even on one structure.", "The remaining notes are on the crystal's structure and ground state.", "In our tests on compounds of Rh, Ir, Pd, Pt or Au with oxygen or a halogen, so narrow a gap in r²SCAN was typically 45 to 65% narrower than HSE06's, which may itself be too wide."]}, "run_times": {"this_property": ["Our DFT code, r²SCAN single point (14 atoms, 60 k-points): 8 s on 4 vCPUs (AMD EPYC).", "Our DFT code, HSE06 single point with band energies (14 atoms, 135 k-points, bands at 3 k-points): 88 s on 16 vCPUs (AMD EPYC).", "Our DFT code, r²SCAN single point with band energies (14 atoms, 135 k-points, bands at 4 k-points): 10 s on 4 vCPUs (AMD EPYC).", "Our DFT code, r²SCAN DFPT Γ-point phonons, permittivity and Born charges with their ground state (14 atoms, 120 k-points, further k-points of its own for the field's response): 54 s on 16 vCPUs (AMD EPYC).", "pydefect, finite-size charge corrections, 20 runs: 2 to 3 s each on 4 vCPUs, summing to 42 s.", "Its runs, timed or not, include those on the perfect crystal, and the semilocal search for the defect's structures."]}}